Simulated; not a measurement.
{"formula": "Bi3SbSe6", "space_group": "P2_1/m", "property": "orbital make-up of the electronic states", "method": {"name": "r²SCAN+rVV10, with Löwdin's projections of the states", "program": "our DFT code", "known_error": "In our tests on 61 crystals, our DFT code and VASP agreed within 0.05 eV on a centre and 1 point on a share nine times in ten, but another choice of orbitals often changes a share by 10 to 60% of itself, and typically moves a centre by 0.1 eV, or by 0.3 for an early metal's d and 0.7 for a metal's p."}, "notes": ["Our DFT code projects the states on free atoms' orbitals, made orthogonal by Löwdin's method, and our own script averages over energy, so counts and shares are approximate.", "A shell's centre is the mean energy of the middle 80% of its filled states, over all its element's atoms, and its marks are the means around their 10% and 90% points. Its count includes its share of the bonds, so a formally empty shell has one too.", "Energies are from the valence-band top, and states are counted down to −17 eV. A shell may have gaps between its marks, so its centre is a mean and needn't be a level. Weight in a distant band can pull a mark far out, and the centre too.", "The shares of the highest filled and the lowest empty state are means over any states that are degenerate with them. Those within 0.3 eV can differ, since a flatter band nearby can outweigh that state.", "The rest of the states lies in shells that aren't named, such as most elements' outer s, or in no orbital, as between the atoms.", "These states are calculated without spin–orbit coupling, which would split Bi 6p, Sb 5p and Se 4p, and could mix or swap the make-up of the band edges.", "The remaining notes are on the crystal's structure and ground state.", "The ground state's band edges weren't searched for again with spin–orbit coupling, so its gap with that may be too wide. The ground state's two gaps alone don't show whether spin–orbit coupling has inverted the bands.", "Without spin–orbit coupling, the gap in r²SCAN+rVV10 of a compound of Pb, Bi or Po can be far wider than the real one, as it is in PbTe and Bi₂Te₃.", "With spin–orbit coupling a gap in r²SCAN+rVV10 is usually too narrow, unless the bands are inverted, so it needn't be nearer the real one than the gap without."], "structure": {"cell": {"a": 12.197, "b": 4.093, "c": 12.313, "beta": 107.94}, "sites": [["Bi", "2e", 0.0451, 0.25, 0.3364], ["Bi", "2e", 0.4246, 0.25, 0.8526], ["Bi", "2e", 0.6528, 0.25, 0.5692], ["Sb", "2e", 0.8157, 0.25, 0.0231], ["Se", "2e", 0.0349, 0.25, 0.8861], ["Se", "2e", 0.2344, 0.25, 0.2616], ["Se", "2e", 0.3906, 0.25, 0.0688], ["Se", "2e", 0.431, 0.25, 0.608], ["Se", "2e", 0.752, 0.25, 0.2088], ["Se", "2e", 0.8702, 0.25, 0.5069]], "relaxed_in": "r²SCAN+rVV10", "starting_structure": "a calculated one from the Alexandria database"}, "values": {"filled_shells": {"Bi 6s": {"electrons_per_atom": 2.0, "centre_eV": -10.24, "lower_mark_eV": -13.6, "upper_mark_eV": -3.7}, "Bi 6p": {"electrons_per_atom": 2.3, "centre_eV": null, "lower_mark_eV": null, "upper_mark_eV": -1.7}, "Sb 5s": {"electrons_per_atom": 1.9, "centre_eV": -8.44, "lower_mark_eV": -12.7, "upper_mark_eV": -1.9}, "Sb 5p": {"electrons_per_atom": 2.5, "centre_eV": null, "lower_mark_eV": null, "upper_mark_eV": -1.5}, "Se 4p": {"electrons_per_atom": 4.5, "centre_eV": -2.24, "lower_mark_eV": -5.1, "upper_mark_eV": -0.6}}, "shares_within_0.3_eV_of_the_valence_band_top_percent": {"Se 4p": 83, "Bi 6s": 11, "Bi 6p": 2, "Sb 5p": 2, "Sb 5s": 1, "the rest": 2}, "shares_within_0.3_eV_of_the_conduction_band_bottom_percent": {"Bi 6p": 32, "Sb 5p": 31, "Se 4p": 20, "Bi 6s": 1, "Sb 5s": 1, "the rest": 16}, "shares_of_the_highest_filled_state_percent": {"Se 4p": 85, "Bi 6s": 13, "Bi 6p": 1, "the rest": 1}, "shares_of_the_lowest_empty_state_percent": {"Bi 6p": 34, "Sb 5p": 32, "Se 4p": 14, "Sb 5s": 1, "Bi 6s": 1, "the rest": 18}}, "ground_state": {"method": "r²SCAN+rVV10", "program": "our DFT code", "energy_above_hull_meV_per_atom": 24, "magnetic_order": "none"}, "notes_on_the_results": {"notes": ["Part of Bi 6p lies far down, among the s bands, which pull its lower mark down to −10.9 eV, and can pull its centre too, which comes out at −3.81 eV, so neither is given as a value.", "Part of Sb 5p lies far down, among the s bands, which pull its lower mark down to −10.5 eV, and can pull its centre too, which comes out at −3.80 eV, so neither is given as a value."]}, "run_times": {"this_property": ["Our DFT code, r²SCAN+rVV10 single point with density of states (20 atoms, 63 k-points, 350-point k-mesh for the density of states): 62 s on 16 vCPUs (AMD EPYC)."]}}